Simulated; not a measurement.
{"material": "CoGa₃ on β-Ga₂O₃(001)", "family": "contacts to zinc oxide and gallium oxide", "design": {"semiconductor": "beta-Ga2O3", "face": "(001)", "contact": "CoGa3"}, "name": "CoGa₃ on β-Ga₂O₃(001)", "semiconductor": "beta-Ga2O3", "semiconductor_face": "(001)", "contact": "CoGa3", "contact_structure": "relaxed from COD 1536084", "contact_space_group": "P4_2/mnm", "spin": "none, so any magnetic order is left out", "terminating_element": null, "segregated_element": null, "method": "Periodic cells of alternating semiconductor and contact, each with two interfaces and its own orientation of the contact, which takes the strain. The learned potential PET-MAD chose each cell's endings and arrangement. The DFT code then relaxed all but the semiconductor's middle in r²SCAN (PAW, 480 eV). A barrier joins r²SCAN's Fermi level to the bulk's HSE06 band edges through the electrostatic potential in that middle. It and the interface energy are means of the cell's two interfaces. The interface energy is against the bulk semiconductor and the strained contact, whose strain energy is the learned potential's, at the chemical potentials given, which are in the middle of any range that is left free, and against the pure element for any added atoms. That with no reservoir has each cell at the potentials that favour it least, of those that the two crystals allow. A relaxation has settled once its forces are under 0.12 eV/Å and the next step promises under 0.03 eV, or once they are under 0.35 eV/Å and two steps have gained under 0.03 eV.", "check_against_measurements": {"summary": "This method failed its comparison with measurements on such contacts. Against published electron barriers of 28 contacts on ZnO and β-Ga₂O₃, it was 0.57 eV off (root mean square), and 0.28 eV too low on average. The difference between two contacts was 0.75 eV off, which is worse than the 0.25 eV of predicting none, as it makes barriers vary with the metal far more than measured ones do. Compounds and interface energies are unchecked. That comparison came before the search was made to favour stoichiometric faces, and a rerun of most of its cases was still worse than predicting none. The calculated gaps of ZnO and β-Ga₂O₃ are only 2.50 and 4.19 eV, against a measured 3.35 (as quoted in Allen's thesis, University of Canterbury, 2008) and 4.88 (as quoted by Mock et al., Physical Review B 96, 245205, 2017), so hole barriers are probably too low. So these values are this method's, and aren't known to be a real contact's.", "properties": {}}, "notes": ["every interface is clean and at 0 K; the search lets the outer 3 to 4 Å of each crystal mix, which for a reactive metal can take up most or all of the contact, as that may be only 11 Å thick", "the search is short and can miss the lowest arrangement, and the barriers have no image lowering or band bending", "the k-mesh is shifted to leave out the zone's centre, so states at a band's very edge aren't sampled; a negative barrier means that the Fermi level lies in the band, and its size is rough", "in choosing the cells, any more or less O than a stoichiometric face has was priced at whichever end of the semiconductor's range of chemical potentials favours it least"], "caution": "Some of these results are doubtful; see the notes after them.", "electron_barrier_eV": 0.83, "hole_barrier_eV": 3.36, "hse06_band_gap_eV": 4.19, "interface_energy_J_per_m2": 1.05, "interface_energy_with_no_reservoir_J_per_m2": 1.09, "values_are": "means over the cells", "cells_without_a_result": 0, "barrier_standard_error_eV": 0.18, "barrier_standard_error_is": "from the difference between a cell's two interfaces", "chemical_potentials_against_the_elements_eV": {"Ga": -0.13, "O": -3.39, "Co": -0.39}, "cells": [{"contact_face": "(001)", "contact_strains_percent": [-0.8, -1.7], "area_angstrom2": 74.5, "formula": "Co20Ga132O99", "electron_barrier_eV": 0.94, "hole_barrier_eV": 3.25, "interface_energy_J_per_m2": 1.04, "rough_electron_barriers_at_the_semiconductors_upper_and_lower_faces_from_the_field_in_its_middle_eV": [0.64, 1.24], "k_mesh": [4, 2, 1], "largest_force_eV_per_angstrom": 0.087, "relaxation_settled": true, "thickest_mixed_layer_angstrom": 0.0, "contact_atoms": 88, "contact_atoms_over_3.6_angstrom_from_the_semiconductors": 67, "structure_from_the_learned_potential": {"lattice_angstrom": [[-6.077, 0.0, 0.0], [0.0, -12.256, 0.0], [2.792, 4.698, 41.579]], "species": ["Ga", "Ga", "Ga", "Ga", "Co", "Co", "Ga", "Ga", "Co", "Co", "Ga", "Ga", "Ga", "Ga", "Ga", "Ga", "Ga", "Ga", "Ga", "Ga", "O", "O", "O", "O", "O", "Ga", "Ga", "Ga", "Ga", "O", "O", "O", "O", "Ga", "Ga", "Ga", "Ga", "O", "O", "O", "O", "O", "O", "O", "O", "Ga", "Ga", "Ga", "Ga", "O", "O", "O", "O", "Ga", "Ga", "Ga", "Ga", "O", "O", "O", "O", "O", "O", "O", "O", "Ga", "Ga", "Ga", "Ga", "O", "O", "O", "O", "Ga", "Ga", "Ga", "Ga", "O", "O", "O", "O", "O", "O", "O", "O", "Ga", "Ga", "Ga", "Ga", "O", "O", "O", "O", "Ga", "Ga", "Ga", "Ga", "O", "O", "O", "O", "O", "O", "O", "O", "Ga", "Ga", "Ga", "Ga", "O", "O", "O", "O", "Ga", "Ga", "Ga", "Ga", "O", "O", "O", "O", "O", "O", "O", "O", "Ga", "Ga", "Ga", "Ga", "O", "O", "O", "O", "Ga", "Ga", "Ga", "Ga", "O", "O", "O", "O", "O", "O", "O", "O", "Ga", "Ga", "Ga", "Ga", "O", "O", "O", "O", "Ga", "Ga", "Ga", "Ga", "O", "O", "O", "O", "O", "O", "O", "O", "Ga", "Ga", "Ga", "Ga", "O", "O", "O", "Ga", "O", "Ga", "Ga", "Ga", "O", "O", "O", "O", "O", "O", "Ga", "Ga", "Ga", "Ga", "Ga", "Ga", "Ga", "Ga", "Ga", "Co", "Co", "Ga", "Ga", "Ga", "Co", "Co", "Ga", "Ga", "Ga", "Ga", "Ga", "Ga", "Ga", "Ga", "Ga", "Ga", "Ga", "Ga", "Co", "Co", "Co", "Co", "Ga", "Ga", "Ga", "Ga", "Ga", "Ga", "Ga", "Ga", "Ga", "Ga", "Ga", "Ga", "Co", "Co", "Co", "Co", "Ga", "Ga", "Ga", "Ga", "Ga", "Ga", "Ga", "Ga", "Ga", "Ga", "Ga", "Ga", "Co", "Co", "Co", "Co", "Ga", "Ga", "Ga", "Ga"], "cartesian_positions_angstrom": [[-4.76, -7.866, -15.818], [-2.974, -11.98, -15.823], [-2.92, -5.823, -15.768], [-4.868, -1.716, -15.703], [-4.855, -11.966, -14.397], [-2.921, -7.779, -14.354], [-0.748, -7.012, -14.271], [-0.931, -0.514, -14.24], [-4.743, -5.958, -14.188], [-2.954, -1.672, -14.097], [-3.509, -10.058, -14.001], [-4.252, -3.689, -13.897], [-1.554, -3.576, -13.452], [-0.039, -10.379, -13.256], [-4.747, -8.009, -12.653], [-2.89, -5.885, -12.598], [-1.697, -8.68, -12.516], [-0.051, -5.292, -12.392], [-4.706, -0.785, -12.327], [-1.885, -1.285, -11.857], [-0.034, -2.021, -11.763], [-2.993, -5.999, -10.752], [-1.573, -12.096, -10.719], [-6.05, -5.948, -10.691], [-4.571, -12.223, -10.676], [-4.593, -8.857, -10.258], [-2.957, -2.729, -10.158], [-1.555, -8.937, -10.13], [-6.018, -2.788, -10.038], [-4.48, -3.773, -10.006], [-6.077, -9.922, -9.894], [-3.113, -9.906, -9.861], [-1.462, -3.804, -9.852], [-4.512, -5.685, -9.525], [-0.024, -11.812, -9.529], [-1.5, -5.695, -9.501], [-3.072, -11.798, -9.497], [-4.553, -7.56, -8.87], [-1.512, -7.572, -8.841], [-0.018, -1.436, -8.798], [-3.05, -1.448, -8.767], [-3.033, -5.51, -8.142], [-1.522, -11.629, -8.124], [-6.054, -5.509, -8.12], [-4.574, -11.641, -8.117], [-6.066, -7.407, -7.422], [-3.035, -7.419, -7.42], [-4.559, -1.268, -7.396], [-1.535, -1.273, -7.396], [-4.57, -3.201, -7.152], [-6.074, -9.312, -7.123], [-3.031, -9.319, -7.112], [-1.524, -3.195, -7.107], [-4.556, -10.304, -6.807], [-3.046, -4.18, -6.804], [-1.511, -10.309, -6.796], [-0.008, -4.188, -6.79], [-4.549, -7.044, -6.274], [-3.045, -0.898, -6.248], [-1.516, -7.037, -6.273], [-0.007, -0.912, -6.26], [-4.558, -10.767, -5.037], [-3.042, -4.647, -5.038], [-1.517, -10.774, -5.031], [0.0, -4.652, -5.029], [-4.557, -7.505, -4.484], [-3.038, -1.377, -4.484], [-1.519, -7.505, -4.484], [0.0, -1.377, -4.484], [-4.557, -2.371, -4.196], [-3.038, -8.498, -4.196], [-1.519, -2.371, -4.196], [0.0, -8.498, -4.196], [-4.557, -4.28, -3.866], [-3.038, -10.408, -3.866], [-1.519, -4.28, -3.866], [0.0, -10.408, -3.866], [-4.557, -6.171, -3.178], [-3.038, -0.043, -3.178], [-1.519, -6.171, -3.178], [0.0, -0.043, -3.178], [-4.557, -10.242, -2.462], [-3.038, -4.115, -2.462], [-1.519, -10.242, -2.462], [0.0, -4.115, -2.462], [-4.557, -12.133, -1.775], [-3.038, -6.005, -1.775], [-1.519, -12.133, -1.775], [0.0, -6.005, -1.775], [-4.557, -1.787, -1.445], [-3.038, -7.915, -1.445], [-1.519, -1.787, -1.445], [0.0, -7.915, -1.445], [-4.557, -8.908, -1.156], [-3.038, -2.78, -1.156], [-1.519, -8.908, -1.156], [0.0, -2.78, -1.156], [-4.557, -5.652, -0.616], [-3.038, -11.78, -0.616], [-1.519, -5.652, -0.616], [0.0, -11.78, -0.616], [-4.557, -9.376, 0.616], [-3.038, -3.248, 0.616], [-1.519, -9.376, 0.616], [0.0, -3.248, 0.616], [-4.557, -6.119, 1.156], [-3.038, -12.247, 1.156], [-1.519, -6.119, 1.156], [0.0, -12.247, 1.156], [-4.557, -0.985, 1.445], [-3.038, -7.113, 1.445], [-1.519, -0.985, 1.445], [0.0, -7.113, 1.445], [-4.557, -2.894, 1.775], [-3.038, -9.022, 1.775], [-1.519, -2.894, 1.775], [0.0, -9.022, 1.775], [-4.557, -4.785, 2.462], [-3.038, -10.913, 2.462], [-1.519, -4.785, 2.462], [0.0, -10.913, 2.462], [-4.557, -8.857, 3.178], [-3.038, -2.729, 3.178], [-1.519, -8.857, 3.178], [0.0, -2.729, 3.178], [-4.557, -10.747, 3.866], [-3.038, -4.619, 3.866], [-1.519, -10.747, 3.866], [0.0, -4.619, 3.866], [-4.557, -0.401, 4.196], [-3.038, -6.529, 4.196], [-1.519, -0.401, 4.196], [0.0, -6.529, 4.196], [-4.557, -7.522, 4.484], [-3.038, -1.394, 4.484], [-1.519, -7.522, 4.484], [0.0, -1.394, 4.484], [-4.556, -4.25, 5.035], [-3.041, -10.384, 5.043], [-1.517, -4.246, 5.033], [0.001, -10.391, 5.044], [-4.545, -8.004, 6.257], [-3.042, -1.85, 6.273], [-1.518, -8.021, 6.244], [-0.01, -1.846, 6.279], [-1.508, -4.71, 6.792], [-4.548, -4.713, 6.798], [-3.044, -10.847, 6.811], [-0.002, -10.854, 6.815], [-6.068, -5.725, 7.103], [-1.526, -11.836, 7.136], [-4.559, -11.839, 7.144], [-3.027, -5.711, 7.122], [-6.07, -7.66, 7.375], [-3.026, -7.647, 7.388], [-4.567, -1.49, 7.419], [-1.53, -1.483, 7.422], [-4.564, -3.375, 8.111], [-6.062, -9.512, 8.123], [-1.54, -3.383, 8.127], [-3.03, -9.532, 8.161], [-1.516, -7.474, 8.75], [-4.51, -7.483, 8.814], [-3.058, -1.318, 8.856], [-0.013, -1.336, 8.886], [-3.092, -3.192, 9.516], [-1.45, -9.355, 9.521], [-0.059, -3.183, 9.532], [-4.494, -9.338, 9.593], [-0.018, -5.088, 9.782], [-3.086, -5.109, 9.867], [-1.457, -11.247, 9.91], [-1.542, -6.066, 9.913], [-4.592, -11.224, 9.943], [-4.604, -6.107, 10.012], [-3.026, -12.214, 10.144], [-6.068, -0.058, 10.296], [-6.024, -8.859, 10.676], [-4.621, -3.004, 10.736], [-1.61, -2.955, 10.754], [-2.9, -9.059, 10.796], [-1.493, -6.606, 11.662], [-4.664, -6.568, 11.827], [-0.087, -7.813, 12.221], [-4.598, -3.757, 12.43], [-3.136, -0.305, 12.522], [-1.9, -3.249, 12.579], [-2.515, -9.38, 12.607], [-0.077, -1.049, 12.642], [-3.022, -6.048, 12.724], [-4.79, -10.752, 13.268], [-1.27, -11.278, 13.987], [-0.057, -3.116, 14.152], [-0.24, -9.181, 14.212], [-0.873, -5.291, 14.21], [-4.197, -8.232, 14.251], [-4.085, -2.004, 14.3], [-1.923, -1.246, 14.363], [-2.086, -7.347, 14.464], [-0.102, -1.122, 15.81], [-1.951, -3.102, 15.839], [-2.032, -9.281, 15.866], [-0.152, -7.315, 15.866], [-3.207, -6.127, 16.031], [-3.167, 0.045, 15.952], [-5.132, -10.362, 16.013], [-5.067, -4.204, 15.993], [-4.169, -8.267, 17.525], [-4.136, -2.113, 17.516], [-1.077, -5.152, 17.55], [-1.089, -11.298, 17.56], [-5.076, -6.134, 17.577], [-5.071, -0.004, 17.56], [-3.196, -10.368, 17.59], [-3.175, -4.214, 17.542], [-5.059, -10.383, 19.135], [-5.05, -4.23, 19.109], [-3.184, -6.14, 19.09], [-3.184, -0.02, 19.102], [-2.029, -9.186, 19.249], [-2.026, -3.044, 19.239], [-0.157, -7.297, 19.262], [-0.153, -1.164, 19.249], [-1.1, -5.175, 20.794], [-1.102, -11.308, 20.811], [-4.126, -8.268, 20.801], [-4.129, -2.101, 20.799], [-0.149, -9.21, 20.81], [-0.139, -3.067, 20.792], [-2.041, -7.292, 20.799], [-2.031, -1.158, 20.812], [-0.159, -7.317, 22.339], [-0.142, -1.16, 22.362], [-2.037, -9.2, 22.371], [-2.023, -3.04, 22.342], [-3.216, -6.139, 22.471], [-3.176, 0.005, 22.528], [-5.073, -10.379, 22.506], [-5.047, -4.212, 22.478], [-4.153, -8.263, 24.098], [-4.096, -2.087, 24.116], [-1.084, -5.174, 23.967], [-1.11, -11.318, 24.151], [-5.078, -6.148, 24.004], [-5.075, 0.003, 24.065], [-3.193, -10.357, 24.062], [-3.176, -4.205, 24.012], [-5.104, -10.33, 25.63], [-5.101, -4.259, 25.542], [-3.133, -6.107, 25.48], [-3.262, 0.068, 25.806]]}, "structure_relaxed_in_r2scan": {"lattice_angstrom": [[-6.077, 0.0, 0.0], [0.0, -12.256, 0.0], [2.805, 4.854, 41.602]], "species": ["Ga", "Ga", "Ga", "Ga", "Co", "Co", "Ga", "Ga", "Co", "Co", "Ga", "Ga", "Ga", "Ga", "Ga", "Ga", "Ga", "Ga", "Ga", "Ga", "O", "O", "O", "O", "O", "Ga", "Ga", "Ga", "Ga", "O", "O", "O", "O", "Ga", "Ga", "Ga", "Ga", "O", "O", "O", "O", "O", "O", "O", "O", "Ga", "Ga", "Ga", "Ga", "O", "O", "O", "O", "Ga", "Ga", "Ga", "Ga", "O", "O", "O", "O", "O", "O", "O", "O", "Ga", "Ga", "Ga", "Ga", "O", "O", "O", "O", "Ga", "Ga", "Ga", "Ga", "O", "O", "O", "O", "O", "O", "O", "O", "Ga", "Ga", "Ga", "Ga", "O", "O", "O", "O", "Ga", "Ga", "Ga", "Ga", "O", "O", "O", "O", "O", "O", "O", "O", "Ga", "Ga", "Ga", "Ga", "O", "O", "O", "O", "Ga", "Ga", "Ga", "Ga", "O", "O", "O", "O", "O", "O", "O", "O", "Ga", "Ga", "Ga", "Ga", "O", "O", "O", "O", "Ga", "Ga", "Ga", "Ga", "O", "O", "O", "O", "O", "O", "O", "O", "Ga", "Ga", "Ga", "Ga", "O", "O", "O", "O", "Ga", "Ga", "Ga", "Ga", "O", "O", "O", "O", "O", "O", "O", "O", "Ga", "Ga", "Ga", "Ga", "O", "O", "O", "Ga", "O", "Ga", "Ga", "Ga", "O", "O", "O", "O", "O", "O", "Ga", "Ga", "Ga", "Ga", "Ga", "Ga", "Ga", "Ga", "Ga", "Co", "Co", "Ga", "Ga", "Ga", "Co", "Co", "Ga", "Ga", "Ga", "Ga", "Ga", "Ga", "Ga", "Ga", "Ga", "Ga", "Ga", "Ga", "Co", "Co", "Co", "Co", "Ga", "Ga", "Ga", "Ga", "Ga", "Ga", "Ga", "Ga", "Ga", "Ga", "Ga", "Ga", "Co", "Co", "Co", "Co", "Ga", "Ga", "Ga", "Ga", "Ga", "Ga", "Ga", "Ga", "Ga", "Ga", "Ga", "Ga", "Co", "Co", "Co", "Co", "Ga", "Ga", "Ga", "Ga"], "cartesian_positions_angstrom": [[-4.816, -7.983, -15.757], [-2.972, -12.096, -15.772], [-2.918, -5.88, -15.697], [-4.914, -1.879, -15.635], [-4.881, -12.09, -14.404], [-2.934, -7.875, -14.346], [-0.814, -7.01, -14.104], [-0.937, -0.664, -14.188], [-4.779, -6.1, -14.216], [-2.984, -1.755, -14.102], [-3.514, -10.184, -13.967], [-4.268, -3.782, -13.771], [-1.556, -3.637, -13.458], [-0.036, -10.492, -13.28], [-4.747, -8.136, -12.657], [-2.943, -6.001, -12.635], [-1.701, -8.908, -12.554], [0.029, -5.159, -12.398], [-4.682, -0.805, -12.29], [-1.908, -1.3, -11.82], [-0.032, -1.935, -11.661], [-2.981, -5.98, -10.77], [-1.586, -12.077, -10.698], [-6.037, -5.909, -10.713], [-4.561, -12.148, -10.67], [-4.594, -8.849, -10.258], [-2.949, -2.699, -10.129], [-1.559, -8.913, -10.16], [-6.015, -2.778, -10.006], [-4.468, -3.754, -9.984], [-6.084, -9.894, -9.843], [-3.11, -9.872, -9.797], [-1.458, -3.787, -9.818], [-4.503, -5.67, -9.536], [-0.029, -11.788, -9.529], [-1.488, -5.68, -9.521], [-3.071, -11.76, -9.482], [-4.551, -7.538, -8.862], [-1.506, -7.549, -8.846], [-0.01, -1.414, -8.766], [-3.05, -1.423, -8.73], [-3.029, -5.491, -8.145], [-1.522, -11.608, -8.102], [-6.05, -5.49, -8.118], [-4.574, -11.618, -8.096], [-6.061, -7.381, -7.433], [-3.031, -7.392, -7.433], [-4.559, -1.238, -7.391], [-1.533, -1.242, -7.391], [-4.569, -3.179, -7.122], [-6.071, -9.279, -7.089], [-3.029, -9.285, -7.078], [-1.522, -3.171, -7.076], [-4.553, -10.275, -6.806], [-3.045, -4.163, -6.81], [-1.509, -10.277, -6.796], [-0.007, -4.173, -6.791], [-4.545, -7.031, -6.265], [-3.044, -0.88, -6.23], [-1.513, -7.026, -6.266], [-0.006, -0.897, -6.242], [-4.558, -10.748, -5.028], [-3.042, -4.63, -5.032], [-1.516, -10.753, -5.024], [0.001, -4.638, -5.02], [-4.557, -7.505, -4.484], [-3.038, -1.377, -4.484], [-1.519, -7.505, -4.484], [0.0, -1.377, -4.484], [-4.557, -2.371, -4.196], [-3.038, -8.498, -4.196], [-1.519, -2.371, -4.196], [0.0, -8.498, -4.196], [-4.557, -4.28, -3.866], [-3.038, -10.408, -3.866], [-1.519, -4.28, -3.866], [0.0, -10.408, -3.866], [-4.557, -6.171, -3.178], [-3.038, -0.043, -3.178], [-1.519, -6.171, -3.178], [0.0, -0.043, -3.178], [-4.557, -10.242, -2.462], [-3.038, -4.115, -2.462], [-1.519, -10.242, -2.462], [0.0, -4.115, -2.462], [-4.557, -12.133, -1.775], [-3.038, -6.005, -1.775], [-1.519, -12.133, -1.775], [0.0, -6.005, -1.775], [-4.557, -1.787, -1.445], [-3.038, -7.915, -1.445], [-1.519, -1.787, -1.445], [0.0, -7.915, -1.445], [-4.557, -8.908, -1.156], [-3.038, -2.78, -1.156], [-1.519, -8.908, -1.156], [0.0, -2.78, -1.156], [-4.557, -5.652, -0.616], [-3.038, -11.78, -0.616], [-1.519, -5.652, -0.616], [0.0, -11.78, -0.616], [-4.557, -9.376, 0.616], [-3.038, -3.248, 0.616], [-1.519, -9.376, 0.616], [0.0, -3.248, 0.616], [-4.557, -6.119, 1.156], [-3.038, -12.247, 1.156], [-1.519, -6.119, 1.156], [0.0, -12.247, 1.156], [-4.557, -0.985, 1.445], [-3.038, -7.113, 1.445], [-1.519, -0.985, 1.445], [0.0, -7.113, 1.445], [-4.557, -2.894, 1.775], [-3.038, -9.022, 1.775], [-1.519, -2.894, 1.775], [0.0, -9.022, 1.775], [-4.557, -4.785, 2.462], [-3.038, -10.913, 2.462], [-1.519, -4.785, 2.462], [0.0, -10.913, 2.462], [-4.557, -8.857, 3.178], [-3.038, -2.729, 3.178], [-1.519, -8.857, 3.178], [0.0, -2.729, 3.178], [-4.557, -10.747, 3.866], [-3.038, -4.619, 3.866], [-1.519, -10.747, 3.866], [0.0, -4.619, 3.866], [-4.557, -0.401, 4.196], [-3.038, -6.529, 4.196], [-1.519, -0.401, 4.196], [0.0, -6.529, 4.196], [-4.557, -7.522, 4.484], [-3.038, -1.394, 4.484], [-1.519, -7.522, 4.484], [0.0, -1.394, 4.484], [-4.556, -4.269, 5.028], [-3.039, -10.402, 5.038], [-1.517, -4.266, 5.028], [0.001, -10.407, 5.036], [-4.542, -8.017, 6.247], [-3.04, -1.858, 6.263], [-1.515, -8.032, 6.234], [-0.007, -1.855, 6.268], [-1.506, -4.739, 6.791], [-4.548, -4.74, 6.794], [-3.042, -10.869, 6.813], [-0.001, -10.875, 6.814], [-6.065, -5.752, 7.084], [-1.524, -11.858, 7.111], [-4.558, -11.861, 7.112], [-3.026, -5.738, 7.105], [-6.065, -7.692, 7.379], [-3.022, -7.678, 7.391], [-4.564, -1.506, 7.422], [-1.526, -1.501, 7.425], [-4.556, -3.398, 8.098], [-6.06, -9.535, 8.11], [-1.534, -3.407, 8.114], [-3.022, -9.552, 8.153], [-1.509, -7.495, 8.738], [-4.505, -7.504, 8.798], [-3.052, -1.338, 8.836], [-0.005, -1.355, 8.863], [-3.076, -3.213, 9.493], [-1.444, -9.387, 9.523], [-0.042, -3.201, 9.516], [-4.479, -9.375, 9.598], [-0.006, -5.105, 9.766], [-3.067, -5.13, 9.854], [-1.462, -11.274, 9.882], [-1.523, -6.09, 9.904], [-4.586, -11.258, 9.895], [-4.59, -6.122, 9.992], [-3.026, -12.251, 10.175], [-6.068, -0.08, 10.306], [-6.01, -8.887, 10.653], [-4.596, -3.038, 10.713], [-1.592, -2.971, 10.721], [-2.895, -9.083, 10.792], [-1.478, -6.656, 11.638], [-4.643, -6.588, 11.799], [-0.06, -7.859, 12.209], [-4.554, -3.742, 12.432], [-3.171, -0.336, 12.538], [-1.805, -3.144, 12.572], [-2.497, -9.315, 12.638], [0.012, -0.965, 12.658], [-2.998, -6.09, 12.693], [-4.711, -10.789, 13.467], [-1.258, -11.264, 13.923], [-0.022, -3.119, 14.127], [-0.277, -9.141, 14.214], [-0.909, -5.272, 14.203], [-4.236, -8.202, 14.254], [-4.032, -2.081, 14.377], [-1.896, -1.258, 14.332], [-2.141, -7.305, 14.495], [-0.096, -1.145, 15.82], [-1.92, -3.086, 15.89], [-2.089, -9.288, 15.847], [-0.202, -7.305, 15.892], [-3.242, -6.101, 16.069], [-3.241, 0.18, 15.803], [-5.151, -10.291, 16.046], [-5.123, -4.165, 16.049], [-4.165, -8.258, 17.547], [-4.131, -2.081, 17.499], [-1.095, -5.134, 17.543], [-1.121, -11.324, 17.483], [-5.102, -6.131, 17.595], [-5.083, 0.011, 17.558], [-3.202, -10.362, 17.643], [-3.192, -4.195, 17.582], [-5.076, -10.392, 19.165], [-5.061, -4.211, 19.134], [-3.184, -6.15, 19.103], [-3.171, -0.037, 19.084], [-2.034, -9.151, 19.258], [-2.046, -3.023, 19.268], [-0.173, -7.264, 19.297], [-0.181, -1.132, 19.257], [-1.102, -5.154, 20.829], [-1.148, -11.276, 20.825], [-4.134, -8.25, 20.849], [-4.165, -2.044, 20.822], [-0.148, -9.201, 20.815], [-0.147, -3.048, 20.805], [-2.063, -7.26, 20.855], [-2.065, -1.13, 20.852], [-0.17, -7.289, 22.378], [-0.167, -1.136, 22.394], [-2.041, -9.184, 22.407], [-2.054, -3.038, 22.365], [-3.226, -6.094, 22.515], [-3.176, -0.008, 22.599], [-5.109, -10.341, 22.547], [-5.099, -4.15, 22.563], [-4.147, -8.241, 24.18], [-4.126, -2.052, 24.261], [-1.094, -5.135, 24.114], [-1.132, -11.293, 24.245], [-5.094, -6.133, 24.032], [-5.107, 0.032, 24.062], [-3.207, -10.342, 24.08], [-3.191, -4.167, 24.06], [-5.121, -10.303, 25.675], [-5.101, -4.216, 25.604], [-3.174, -6.088, 25.527], [-3.3, 0.107, 25.879]]}}, {"contact_face": "(100)", "contact_strains_percent": [-0.8, -5.1], "area_angstrom2": 74.5, "formula": "Co16Ga116O104", "electron_barrier_eV": 0.76, "hole_barrier_eV": 3.42, "interface_energy_J_per_m2": 0.98, "rough_electron_barriers_at_the_semiconductors_upper_and_lower_faces_from_the_field_in_its_middle_eV": [0.3, 1.23], "k_mesh": [4, 2, 1], "largest_force_eV_per_angstrom": 0.119, "relaxation_settled": true, "thickest_mixed_layer_angstrom": 0.0, "contact_atoms": 68, "contact_atoms_over_3.6_angstrom_from_the_semiconductors": 42, "structure_from_the_learned_potential": {"lattice_angstrom": [[-6.077, 0.0, 0.0], [0.0, -12.256, 0.0], [-0.298, 5.382, 38.09]], "species": ["Ga", "Ga", "Ga", "Ga", "Co", "Ga", "Ga", "Ga", "Co", "Ga", "Co", "Co", "Ga", "Ga", "Ga", "Ga", "Ga", "Ga", "Ga", "Ga", "O", "O", "O", "O", "O", "O", "O", "O", "Ga", "Ga", "Ga", "Ga", "O", "O", "O", "O", "Ga", "Ga", "Ga", "Ga", "O", "O", "O", "O", "O", "O", "O", "O", "Ga", "Ga", "Ga", "Ga", "O", "O", "O", "O", "Ga", "Ga", "Ga", "Ga", "O", "O", "O", "O", "O", "O", "O", "O", "Ga", "Ga", "Ga", "Ga", "O", "O", "O", "O", "Ga", "Ga", "Ga", "Ga", "O", "O", "O", "O", "O", "O", "O", "O", "Ga", "Ga", "Ga", "Ga", "O", "O", "O", "O", "Ga", "Ga", "Ga", "Ga", "O", "O", "O", "O", "O", "O", "O", "O", "Ga", "Ga", "Ga", "Ga", "O", "O", "O", "O", "Ga", "Ga", "Ga", "Ga", "O", "O", "O", "O", "O", "O", "O", "O", "Ga", "Ga", "Ga", "Ga", "O", "O", "O", "O", "Ga", "Ga", "Ga", "Ga", "O", "O", "O", "O", "O", "O", "O", "O", "Ga", "Ga", "Ga", "Ga", "O", "O", "O", "O", "Ga", "Ga", "Ga", "Ga", "O", "O", "O", "O", "O", "O", "O", "O", "Ga", "Ga", "Ga", "Ga", "O", "O", "O", "O", "Ga", "Ga", "Ga", "Ga", "O", "O", "O", "O", "O", "O", "O", "O", "Ga", "Ga", "Ga", "Ga", "Ga", "Ga", "Ga", "Ga", "Co", "Co", "Ga", "Ga", "Co", "Co", "Ga", "Ga", "Ga", "Ga", "Ga", "Ga", "Ga", "Ga", "Ga", "Ga", "Co", "Co", "Co", "Co", "Ga", "Ga", "Ga", "Ga", "Ga", "Ga", "Ga", "Ga", "Ga", "Ga", "Ga", "Ga", "Co", "Co", "Co", "Co", "Ga", "Ga", "Ga", "Ga"], "cartesian_positions_angstrom": [[-5.04, -10.37, -15.942], [-4.994, -4.392, -15.91], [-1.957, -4.325, -15.805], [-2.026, -10.496, -15.84], [-2.055, -8.379, -15.011], [-3.507, -6.57, -14.944], [-0.526, -6.571, -14.831], [-0.488, -0.32, -14.796], [-1.924, -2.199, -14.77], [-3.432, -0.326, -14.727], [-5.051, -11.182, -13.86], [-4.976, -5.202, -13.758], [-0.321, -3.406, -13.501], [-3.722, -9.314, -13.525], [-3.489, -3.387, -13.466], [-0.644, -9.528, -13.45], [-1.694, -1.056, -12.389], [-3.47, -6.312, -12.328], [-4.764, -0.568, -12.256], [0.002, -6.746, -12.232], [-4.376, -8.039, -11.933], [-1.12, -8.251, -11.934], [-0.072, -2.066, -11.891], [-3.294, -2.085, -11.854], [-1.571, -12.268, -10.814], [-3.009, -6.018, -10.616], [-4.583, -12.255, -10.548], [-0.007, -6.063, -10.546], [-4.487, -8.876, -10.217], [-1.43, -8.873, -10.191], [-0.038, -2.769, -10.114], [-3.105, -2.775, -10.085], [-2.966, -9.901, -10.12], [-1.565, -3.772, -10.034], [-6.0, -9.917, -10.007], [-4.609, -3.793, -9.95], [-3.019, -11.805, -9.562], [-0.034, -11.805, -9.53], [-1.519, -5.67, -9.456], [-4.562, -5.681, -9.434], [-4.534, -7.602, -8.842], [-1.519, -7.601, -8.829], [-0.039, -1.454, -8.819], [-3.032, -1.455, -8.807], [-1.522, -11.616, -8.201], [-4.549, -11.634, -8.121], [-3.038, -5.499, -8.11], [-0.003, -5.505, -8.081], [-4.556, -1.251, -7.412], [-1.524, -1.292, -7.419], [-3.036, -7.446, -7.419], [-0.003, -7.436, -7.411], [-3.04, -9.356, -7.181], [-1.52, -3.21, -7.162], [-4.555, -3.183, -7.146], [-0.003, -9.346, -7.159], [-1.521, -10.321, -6.813], [-4.56, -10.322, -6.799], [-3.042, -4.172, -6.783], [-6.071, -4.166, -6.778], [-4.555, -7.07, -6.28], [-3.028, -0.909, -6.269], [-1.525, -7.066, -6.276], [-0.01, -0.912, -6.274], [-4.558, -10.774, -5.035], [-3.04, -4.651, -5.033], [-1.52, -10.778, -5.048], [0.001, -4.649, -5.03], [-4.557, -7.505, -4.484], [-3.038, -1.377, -4.484], [-1.519, -7.505, -4.484], [0.0, -1.377, -4.484], [-4.557, -2.371, -4.196], [-3.038, -8.498, -4.196], [-1.519, -2.371, -4.196], [0.0, -8.498, -4.196], [-4.557, -4.28, -3.866], [-3.038, -10.408, -3.866], [-1.519, -4.28, -3.866], [0.0, -10.408, -3.866], [-4.557, -6.171, -3.178], [-3.038, -0.043, -3.178], [-1.519, -6.171, -3.178], [0.0, -0.043, -3.178], [-4.557, -10.242, -2.462], [-3.038, -4.115, -2.462], [-1.519, -10.242, -2.462], [0.0, -4.115, -2.462], [-4.557, -12.133, -1.775], [-3.038, -6.005, -1.775], [-1.519, -12.133, -1.775], [0.0, -6.005, -1.775], [-4.557, -1.787, -1.445], [-3.038, -7.915, -1.445], [-1.519, -1.787, -1.445], [0.0, -7.915, -1.445], [-4.557, -8.908, -1.156], [-3.038, -2.78, -1.156], [-1.519, -8.908, -1.156], [0.0, -2.78, -1.156], [-4.557, -5.652, -0.616], [-3.038, -11.78, -0.616], [-1.519, -5.652, -0.616], [0.0, -11.78, -0.616], [-4.557, -9.376, 0.616], [-3.038, -3.248, 0.616], [-1.519, -9.376, 0.616], [0.0, -3.248, 0.616], [-4.557, -6.119, 1.156], [-3.038, -12.247, 1.156], [-1.519, -6.119, 1.156], [0.0, -12.247, 1.156], [-4.557, -0.985, 1.445], [-3.038, -7.113, 1.445], [-1.519, -0.985, 1.445], [0.0, -7.113, 1.445], [-4.557, -2.894, 1.775], [-3.038, -9.022, 1.775], [-1.519, -2.894, 1.775], [0.0, -9.022, 1.775], [-4.557, -4.785, 2.462], [-3.038, -10.913, 2.462], [-1.519, -4.785, 2.462], [0.0, -10.913, 2.462], [-4.557, -8.857, 3.178], [-3.038, -2.729, 3.178], [-1.519, -8.857, 3.178], [0.0, -2.729, 3.178], [-4.557, -10.747, 3.866], [-3.038, -4.619, 3.866], [-1.519, -10.747, 3.866], [0.0, -4.619, 3.866], [-4.557, -0.401, 4.196], [-3.038, -6.529, 4.196], [-1.519, -0.401, 4.196], [0.0, -6.529, 4.196], [-4.557, -7.522, 4.484], [-3.038, -1.394, 4.484], [-1.519, -7.522, 4.484], [0.0, -1.394, 4.484], [-4.558, -4.254, 5.038], [-3.04, -10.37, 5.042], [-1.516, -4.241, 5.042], [0.001, -10.382, 5.039], [-4.542, -7.97, 6.281], [-3.034, -1.853, 6.272], [-1.523, -7.982, 6.272], [-0.016, -1.842, 6.281], [-1.512, -4.712, 6.793], [-3.042, -10.84, 6.793], [-4.553, -4.721, 6.794], [-0.001, -10.849, 6.795], [-3.027, -5.682, 7.16], [-1.527, -11.81, 7.16], [-6.076, -5.697, 7.163], [-4.555, -11.825, 7.163], [-4.559, -1.493, 7.407], [-6.075, -7.62, 7.407], [-1.534, -1.462, 7.423], [-3.023, -7.589, 7.422], [-4.561, -3.384, 8.098], [-6.072, -9.51, 8.099], [-1.538, -3.419, 8.177], [-3.019, -9.546, 8.177], [-1.518, -7.44, 8.817], [-3.038, -1.311, 8.817], [-0.052, -1.316, 8.834], [-4.503, -7.443, 8.833], [-0.036, -3.229, 9.424], [-4.522, -9.356, 9.424], [-3.068, -3.216, 9.562], [-1.489, -9.345, 9.56], [-6.023, -5.105, 9.979], [-4.61, -11.232, 9.981], [-3.081, -5.123, 10.024], [-1.474, -11.25, 10.024], [-1.502, -6.063, 10.058], [-3.054, -12.189, 10.057], [-4.56, -6.207, 10.229], [-6.072, -0.08, 10.231], [-4.642, -2.752, 10.551], [-5.993, -8.879, 10.551], [-1.637, -2.875, 10.823], [-2.92, -9.003, 10.822], [-1.341, -6.689, 11.789], [-3.215, -0.559, 11.787], [-4.378, -7.082, 11.929], [-0.179, -0.953, 11.933], [-5.34, -8.926, 12.216], [-5.293, -2.796, 12.217], [-1.965, -1.832, 12.369], [-2.595, -7.96, 12.368], [-3.695, -11.868, 13.406], [-0.866, -5.745, 13.409], [-4.029, -5.915, 13.586], [-0.534, -12.038, 13.59], [-5.361, -4.164, 13.938], [-5.276, -10.288, 13.94], [-3.744, -2.748, 14.695], [-0.816, -8.879, 14.711], [-2.342, -7.089, 14.792], [-2.219, -0.954, 14.786], [-3.751, -8.931, 14.837], [-0.804, -2.801, 14.841], [-2.322, -4.949, 15.77], [-2.254, -11.078, 15.789], [-5.356, -4.999, 16.002], [-5.292, -11.104, 16.011], [-3.741, -7.142, 16.841], [-3.745, -1.007, 16.778], [-0.831, -7.148, 16.795], [-0.822, -1.0, 16.825], [-2.267, -8.994, 16.859], [-2.299, -2.858, 16.831], [-5.34, -6.005, 18.087], [-5.303, -12.111, 18.094], [-3.789, -10.232, 18.128], [-3.798, -4.132, 18.093], [-0.744, -10.238, 18.118], [-0.818, -4.138, 18.108], [-5.326, -8.116, 19.06], [-5.329, -1.989, 19.0], [-2.277, -8.12, 19.073], [-2.281, -1.926, 19.013], [-3.826, -5.977, 19.994], [-3.793, -12.076, 19.993], [-0.771, -5.97, 19.999], [-0.729, -12.074, 20.009], [-5.3, -10.221, 20.065], [-5.339, -4.102, 19.967], [-2.292, -7.212, 21.259], [-2.265, -1.038, 21.222], [-0.778, -9.033, 21.325], [-0.824, -2.928, 21.219], [-3.763, -9.036, 21.353], [-3.748, -2.931, 21.157]]}, "structure_relaxed_in_r2scan": {"lattice_angstrom": [[-6.077, 0.0, 0.0], [0.0, -12.256, 0.0], [-0.624, 6.067, 38.37]], "species": ["Ga", "Ga", "Ga", "Ga", "Co", "Ga", "Ga", "Ga", "Co", "Ga", "Co", "Co", "Ga", "Ga", "Ga", "Ga", "Ga", "Ga", "Ga", "Ga", "O", "O", "O", "O", "O", "O", "O", "O", "Ga", "Ga", "Ga", "Ga", "O", "O", "O", "O", "Ga", "Ga", "Ga", "Ga", "O", "O", "O", "O", "O", "O", "O", "O", "Ga", "Ga", "Ga", "Ga", "O", "O", "O", "O", "Ga", "Ga", "Ga", "Ga", "O", "O", "O", "O", "O", "O", "O", "O", "Ga", "Ga", "Ga", "Ga", "O", "O", "O", "O", "Ga", "Ga", "Ga", "Ga", "O", "O", "O", "O", "O", "O", "O", "O", "Ga", "Ga", "Ga", "Ga", "O", "O", "O", "O", "Ga", "Ga", "Ga", "Ga", "O", "O", "O", "O", "O", "O", "O", "O", "Ga", "Ga", "Ga", "Ga", "O", "O", "O", "O", "Ga", "Ga", "Ga", "Ga", "O", "O", "O", "O", "O", "O", "O", "O", "Ga", "Ga", "Ga", "Ga", "O", "O", "O", "O", "Ga", "Ga", "Ga", "Ga", "O", "O", "O", "O", "O", "O", "O", "O", "Ga", "Ga", "Ga", "Ga", "O", "O", "O", "O", "Ga", "Ga", "Ga", "Ga", "O", "O", "O", "O", "O", "O", "O", "O", "Ga", "Ga", "Ga", "Ga", "O", "O", "O", "O", "Ga", "Ga", "Ga", "Ga", "O", "O", "O", "O", "O", "O", "O", "O", "Ga", "Ga", "Ga", "Ga", "Ga", "Ga", "Ga", "Ga", "Co", "Co", "Ga", "Ga", "Co", "Co", "Ga", "Ga", "Ga", "Ga", "Ga", "Ga", "Ga", "Ga", "Ga", "Ga", "Co", "Co", "Co", "Co", "Ga", "Ga", "Ga", "Ga", "Ga", "Ga", "Ga", "Ga", "Ga", "Ga", "Ga", "Ga", "Co", "Co", "Co", "Co", "Ga", "Ga", "Ga", "Ga"], "cartesian_positions_angstrom": [[-4.713, -11.278, -16.294], [-4.697, -5.228, -16.243], [-1.656, -5.102, -16.151], [-1.689, -11.279, -16.105], [-1.653, -9.09, -15.319], [-3.128, -7.314, -14.976], [-0.164, -7.317, -14.966], [-0.27, -1.094, -14.747], [-1.649, -2.982, -15.239], [-3.058, -1.109, -14.764], [-4.685, -11.86, -14.134], [-4.675, -5.845, -14.006], [-0.041, -4.037, -14.001], [-3.211, -10.169, -14.003], [-3.252, -4.034, -14.004], [-0.101, -10.179, -14.012], [-1.544, -0.906, -12.273], [-3.227, -6.801, -12.236], [-4.594, -0.777, -12.192], [0.054, -6.808, -12.227], [-4.614, -8.054, -11.738], [-1.581, -7.806, -11.853], [-0.015, -1.961, -11.756], [-3.088, -1.943, -11.758], [-1.552, -12.084, -10.724], [-3.091, -5.88, -10.622], [-4.591, -12.082, -10.591], [-0.032, -5.886, -10.612], [-4.598, -8.857, -10.092], [-1.562, -8.745, -10.22], [-0.034, -2.712, -10.072], [-3.073, -2.707, -10.077], [-3.041, -9.809, -9.989], [-1.555, -3.696, -9.882], [-6.155, -9.807, -9.987], [-4.59, -3.685, -9.859], [-3.05, -11.721, -9.548], [-0.053, -11.719, -9.549], [-1.56, -5.604, -9.509], [-4.595, -5.591, -9.486], [-4.584, -7.519, -8.776], [-1.549, -7.502, -8.808], [-0.036, -1.37, -8.774], [-3.052, -1.37, -8.774], [-1.542, -11.551, -8.14], [-4.579, -11.543, -8.104], [-3.064, -5.437, -8.079], [-0.021, -5.437, -8.076], [-4.574, -1.179, -7.415], [-1.536, -1.199, -7.411], [-3.057, -7.339, -7.414], [-0.017, -7.337, -7.413], [-3.054, -9.258, -7.101], [-1.533, -3.119, -7.072], [-4.571, -3.107, -7.068], [-0.014, -9.257, -7.101], [-1.533, -10.242, -6.807], [-4.572, -10.243, -6.786], [-3.054, -4.107, -6.783], [-6.087, -4.106, -6.781], [-4.571, -7.003, -6.237], [-3.048, -0.848, -6.236], [-1.533, -7.008, -6.244], [-0.016, -0.849, -6.236], [-4.56, -10.737, -5.018], [-3.041, -4.614, -5.018], [-1.522, -10.733, -5.031], [-0.002, -4.614, -5.017], [-4.557, -7.505, -4.484], [-3.038, -1.377, -4.484], [-1.519, -7.505, -4.484], [0.0, -1.377, -4.484], [-4.557, -2.371, -4.196], [-3.038, -8.498, -4.196], [-1.519, -2.371, -4.196], [0.0, -8.498, -4.196], [-4.557, -4.28, -3.866], [-3.038, -10.408, -3.866], [-1.519, -4.28, -3.866], [0.0, -10.408, -3.866], [-4.557, -6.171, -3.178], [-3.038, -0.043, -3.178], [-1.519, -6.171, -3.178], [0.0, -0.043, -3.178], [-4.557, -10.242, -2.462], [-3.038, -4.115, -2.462], [-1.519, -10.242, -2.462], [0.0, -4.115, -2.462], [-4.557, -12.133, -1.775], [-3.038, -6.005, -1.775], [-1.519, -12.133, -1.775], [0.0, -6.005, -1.775], [-4.557, -1.787, -1.445], [-3.038, -7.915, -1.445], [-1.519, -1.787, -1.445], [0.0, -7.915, -1.445], [-4.557, -8.908, -1.156], [-3.038, -2.78, -1.156], [-1.519, -8.908, -1.156], [0.0, -2.78, -1.156], [-4.557, -5.652, -0.616], [-3.038, -11.78, -0.616], [-1.519, -5.652, -0.616], [0.0, -11.78, -0.616], [-4.557, -9.376, 0.616], [-3.038, -3.248, 0.616], [-1.519, -9.376, 0.616], [0.0, -3.248, 0.616], [-4.557, -6.119, 1.156], [-3.038, -12.247, 1.156], [-1.519, -6.119, 1.156], [0.0, -12.247, 1.156], [-4.557, -0.985, 1.445], [-3.038, -7.113, 1.445], [-1.519, -0.985, 1.445], [0.0, -7.113, 1.445], [-4.557, -2.894, 1.775], [-3.038, -9.022, 1.775], [-1.519, -2.894, 1.775], [0.0, -9.022, 1.775], [-4.557, -4.785, 2.462], [-3.038, -10.913, 2.462], [-1.519, -4.785, 2.462], [0.0, -10.913, 2.462], [-4.557, -8.857, 3.178], [-3.038, -2.729, 3.178], [-1.519, -8.857, 3.178], [0.0, -2.729, 3.178], [-4.557, -10.747, 3.866], [-3.038, -4.619, 3.866], [-1.519, -10.747, 3.866], [0.0, -4.619, 3.866], [-4.557, -0.401, 4.196], [-3.038, -6.529, 4.196], [-1.519, -0.401, 4.196], [0.0, -6.529, 4.196], [-4.557, -7.522, 4.484], [-3.038, -1.394, 4.484], [-1.519, -7.522, 4.484], [0.0, -1.394, 4.484], [-4.558, -4.27, 5.024], [-3.041, -10.39, 5.028], [-1.517, -4.263, 5.028], [0.0, -10.398, 5.024], [-4.54, -7.981, 6.264], [-3.038, -1.861, 6.256], [-1.519, -7.989, 6.256], [-0.017, -1.853, 6.264], [-1.51, -4.726, 6.797], [-3.047, -10.854, 6.796], [-4.553, -4.729, 6.798], [-0.003, -10.858, 6.797], [-3.028, -5.702, 7.114], [-1.529, -11.829, 7.112], [-6.073, -5.719, 7.111], [-4.561, -11.847, 7.11], [-4.566, -1.513, 7.418], [-6.067, -7.641, 7.418], [-1.536, -1.481, 7.426], [-3.021, -7.61, 7.426], [-4.566, -3.394, 8.084], [-6.067, -9.522, 8.084], [-1.539, -3.42, 8.15], [-3.018, -9.548, 8.149], [-1.512, -7.446, 8.789], [-3.044, -1.316, 8.789], [-0.048, -1.318, 8.814], [-4.509, -7.448, 8.815], [-0.079, -3.226, 9.481], [-4.478, -9.357, 9.48], [-3.082, -3.232, 9.547], [-1.473, -9.365, 9.545], [-6.039, -5.123, 9.931], [-4.593, -11.252, 9.93], [-3.07, -5.141, 9.984], [-1.485, -11.272, 9.982], [-1.504, -6.096, 10.076], [-3.052, -12.226, 10.081], [-4.564, -6.194, 10.218], [-6.067, -0.069, 10.221], [-4.641, -2.794, 10.533], [-5.992, -8.929, 10.535], [-1.638, -2.861, 10.763], [-2.917, -8.997, 10.762], [-1.344, -6.76, 11.78], [-3.213, -0.626, 11.786], [-4.409, -7.071, 11.888], [-0.143, -0.935, 11.896], [-5.453, -8.85, 12.258], [-5.18, -2.718, 12.257], [-1.882, -1.838, 12.386], [-2.674, -7.972, 12.379], [-3.718, -11.895, 13.446], [-0.826, -5.78, 13.43], [-4.038, -5.906, 13.648], [-0.526, -12.015, 13.657], [-5.37, -4.149, 13.914], [-5.26, -10.262, 13.93], [-3.766, -2.738, 14.719], [-0.797, -8.876, 14.73], [-2.334, -7.086, 14.768], [-2.219, -0.943, 14.765], [-3.719, -8.943, 14.833], [-0.805, -2.789, 14.826], [-2.27, -4.927, 15.692], [-2.28, -11.105, 15.813], [-5.311, -4.837, 16.048], [-5.319, -10.962, 16.063], [-3.735, -7.133, 16.781], [-3.771, -1.018, 16.715], [-0.826, -7.118, 16.742], [-0.785, -1.022, 16.764], [-2.255, -8.994, 16.813], [-2.296, -2.869, 16.791], [-5.324, -6.024, 18.032], [-5.303, -12.141, 18.058], [-3.703, -10.31, 18.179], [-3.696, -4.2, 18.143], [-0.823, -10.308, 18.175], [-0.885, -4.203, 18.148], [-5.313, -8.18, 18.947], [-5.317, -2.062, 18.91], [-2.266, -8.124, 19.035], [-2.291, -1.904, 18.969], [-3.811, -6.033, 19.974], [-3.826, -12.148, 20.001], [-0.748, -6.035, 19.978], [-0.727, -12.146, 19.992], [-5.311, -10.248, 20.055], [-5.321, -4.143, 19.969], [-2.278, -7.267, 21.232], [-2.275, -1.115, 21.236], [-0.724, -9.017, 21.334], [-0.796, -2.958, 21.192], [-3.816, -9.026, 21.322], [-3.762, -2.958, 21.19]]}}, {"contact_face": "(100)", "contact_strains_percent": [-1.7, -4.3], "area_angstrom2": 74.5, "formula": "Co16Ga114O96", "electron_barrier_eV": 0.78, "hole_barrier_eV": 3.41, "interface_energy_J_per_m2": 1.13, "k_mesh": [4, 2, 1], "largest_force_eV_per_angstrom": 0.04, "relaxation_settled": true, "thickest_mixed_layer_angstrom": 0.0, "contact_atoms": 66, "contact_atoms_over_3.6_angstrom_from_the_semiconductors": 42, "structure_from_the_learned_potential": {"lattice_angstrom": [[-6.077, 0.0, 0.0], [0.0, -12.256, 0.0], [-2.777, 2.474, 36.168]], "species": ["Ga", "Ga", "Ga", "Ga", "Ga", "Ga", "Ga", "Co", "Co", "Ga", "Ga", "Co", "Co", "Ga", "Ga", "Ga", "Ga", "Ga", "Ga", "O", "O", "O", "O", "Ga", "Ga", "Ga", "Ga", "O", "O", "O", "O", "Ga", "Ga", "Ga", "Ga", "O", "O", "O", "O", "O", "O", "O", "O", "Ga", "Ga", "Ga", "Ga", "O", "O", "O", "O", "Ga", "Ga", "Ga", "Ga", "O", "O", "O", "O", "O", "O", "O", "O", "Ga", "Ga", "Ga", "Ga", "O", "O", "O", "O", "Ga", "Ga", "Ga", "Ga", "O", "O", "O", "O", "O", "O", "O", "O", "Ga", "Ga", "Ga", "Ga", "O", "O", "O", "O", "Ga", "Ga", "Ga", "Ga", "O", "O", "O", "O", "O", "O", "O", "O", "Ga", "Ga", "Ga", "Ga", "O", "O", "O", "O", "Ga", "Ga", "Ga", "Ga", "O", "O", "O", "O", "O", "O", "O", "O", "Ga", "Ga", "Ga", "Ga", "O", "O", "O", "O", "Ga", "Ga", "Ga", "Ga", "O", "O", "O", "O", "O", "O", "O", "O", "Ga", "Ga", "Ga", "Ga", "O", "O", "O", "O", "Ga", "Ga", "Ga", "Ga", "O", "O", "O", "O", "O", "O", "O", "O", "Ga", "Ga", "Ga", "Ga", "O", "O", "O", "O", "Ga", "Ga", "Ga", "Ga", "O", "O", "O", "O", "Ga", "Ga", "Ga", "Ga", "Ga", "Ga", "Co", "Ga", "Co", "Ga", "Co", "Co", "Ga", "Ga", "Ga", "Ga", "Ga", "Ga", "Ga", "Ga", "Ga", "Ga", "Ga", "Co", "Co", "Co", "Co", "Ga", "Ga", "Ga", "Ga", "Ga", "Ga", "Ga", "Ga", "Ga", "Ga", "Ga", "Ga", "Co", "Co", "Co", "Co", "Ga", "Ga", "Ga", "Ga"], "cartesian_positions_angstrom": [[-3.291, -2.692, -14.904], [-3.15, -12.035, -14.772], [-3.103, -5.551, -14.821], [-3.288, -8.589, -14.838], [-1.055, -10.116, -14.388], [-1.064, -1.303, -14.247], [-1.04, -7.238, -14.199], [-5.2, -5.751, -13.857], [-5.331, -11.764, -13.829], [-0.931, -4.21, -13.469], [-3.805, -10.293, -12.789], [-2.582, -2.554, -12.749], [-1.986, -8.776, -12.739], [-3.945, -4.399, -12.312], [-3.584, -7.147, -12.26], [-4.267, -0.968, -12.216], [-0.016, -7.236, -11.973], [-0.551, -10.649, -11.989], [-0.843, -1.276, -11.844], [-1.328, -11.998, -10.774], [-3.218, -5.842, -10.852], [-0.121, -5.966, -10.626], [-4.435, -12.164, -10.629], [-2.922, -2.699, -10.337], [-1.701, -8.803, -10.332], [-4.637, -8.795, -10.243], [-6.06, -2.753, -10.115], [-0.059, -9.95, -10.085], [-4.528, -3.768, -10.056], [-3.15, -9.875, -9.822], [-1.501, -3.77, -9.743], [-1.618, -5.647, -9.522], [-4.654, -5.649, -9.469], [-2.994, -11.766, -9.455], [-5.972, -11.815, -9.382], [-2.954, -1.435, -8.89], [-1.617, -7.56, -8.915], [-4.601, -7.553, -8.83], [-6.033, -1.437, -8.757], [-1.492, -11.617, -8.14], [-3.087, -5.508, -8.153], [-0.02, -5.51, -8.083], [-4.528, -11.631, -8.067], [-3.058, -7.424, -7.442], [-0.014, -7.396, -7.421], [-1.51, -1.311, -7.417], [-4.541, -1.297, -7.387], [-0.003, -9.325, -7.21], [-4.555, -3.211, -7.17], [-3.035, -9.315, -7.105], [-1.518, -3.196, -7.062], [-3.037, -4.188, -6.808], [-1.516, -10.29, -6.8], [0.001, -4.181, -6.776], [-4.559, -10.271, -6.778], [-4.564, -7.065, -6.274], [-3.026, -0.92, -6.277], [-1.533, -7.062, -6.289], [0.004, -0.911, -6.258], [-4.562, -10.769, -5.031], [-3.043, -4.655, -5.042], [-1.515, -10.77, -5.043], [0.005, -4.659, -5.022], [-4.557, -7.505, -4.484], [-3.038, -1.377, -4.484], [-1.519, -7.505, -4.484], [0.0, -1.377, -4.484], [-4.557, -2.371, -4.196], [-3.038, -8.498, -4.196], [-1.519, -2.371, -4.196], [0.0, -8.498, -4.196], [-4.557, -4.28, -3.866], [-3.038, -10.408, -3.866], [-1.519, -4.28, -3.866], [0.0, -10.408, -3.866], [-4.557, -6.171, -3.178], [-3.038, -0.043, -3.178], [-1.519, -6.171, -3.178], [0.0, -0.043, -3.178], [-4.557, -10.242, -2.462], [-3.038, -4.115, -2.462], [-1.519, -10.242, -2.462], [0.0, -4.115, -2.462], [-4.557, -12.133, -1.775], [-3.038, -6.005, -1.775], [-1.519, -12.133, -1.775], [0.0, -6.005, -1.775], [-4.557, -1.787, -1.445], [-3.038, -7.915, -1.445], [-1.519, -1.787, -1.445], [0.0, -7.915, -1.445], [-4.557, -8.908, -1.156], [-3.038, -2.78, -1.156], [-1.519, -8.908, -1.156], [0.0, -2.78, -1.156], [-4.557, -5.652, -0.616], [-3.038, -11.78, -0.616], [-1.519, -5.652, -0.616], [0.0, -11.78, -0.616], [-4.557, -9.376, 0.616], [-3.038, -3.248, 0.616], [-1.519, -9.376, 0.616], [0.0, -3.248, 0.616], [-4.557, -6.119, 1.156], [-3.038, -12.247, 1.156], [-1.519, -6.119, 1.156], [0.0, -12.247, 1.156], [-4.557, -0.985, 1.445], [-3.038, -7.113, 1.445], [-1.519, -0.985, 1.445], [0.0, -7.113, 1.445], [-4.557, -2.894, 1.775], [-3.038, -9.022, 1.775], [-1.519, -2.894, 1.775], [0.0, -9.022, 1.775], [-4.557, -4.785, 2.462], [-3.038, -10.913, 2.462], [-1.519, -4.785, 2.462], [0.0, -10.913, 2.462], [-4.557, -8.857, 3.178], [-3.038, -2.729, 3.178], [-1.519, -8.857, 3.178], [0.0, -2.729, 3.178], [-4.557, -10.747, 3.866], [-3.038, -4.619, 3.866], [-1.519, -10.747, 3.866], [0.0, -4.619, 3.866], [-4.557, -0.401, 4.196], [-3.038, -6.529, 4.196], [-1.519, -0.401, 4.196], [0.0, -6.529, 4.196], [-4.557, -7.522, 4.484], [-3.038, -1.394, 4.484], [-1.519, -7.522, 4.484], [0.0, -1.394, 4.484], [-4.552, -4.257, 5.031], [-3.043, -10.368, 5.023], [-1.523, -4.257, 5.044], [0.004, -10.371, 5.042], [-4.551, -7.96, 6.273], [-3.044, -1.86, 6.259], [-1.504, -7.963, 6.289], [-0.013, -1.853, 6.277], [-4.555, -4.754, 6.778], [-3.039, -10.846, 6.776], [-1.521, -4.736, 6.802], [-0.0, -10.84, 6.808], [-1.52, -11.832, 7.058], [-0.002, -5.711, 7.105], [-4.559, -11.817, 7.169], [-3.035, -5.702, 7.209], [-4.576, -1.475, 7.389], [-1.531, -1.461, 7.417], [-3.024, -7.63, 7.418], [-6.057, -7.603, 7.442], [-4.586, -3.396, 8.069], [-3.017, -9.516, 8.082], [-6.026, -9.518, 8.15], [-1.549, -3.41, 8.142], [-3.085, -1.333, 8.759], [-4.512, -7.475, 8.829], [-1.423, -7.468, 8.914], [-0.085, -1.335, 8.886], [-3.148, -3.209, 9.389], [-0.048, -3.259, 9.456], [-4.46, -9.379, 9.467], [-1.419, -9.382, 9.516], [-1.53, -11.257, 9.733], [-5.968, -5.15, 9.825], [-4.583, -11.259, 10.052], [-2.98, -5.079, 10.089], [-3.046, -0.012, 10.113], [-4.477, -6.231, 10.235], [-1.339, -6.224, 10.329], [-0.108, -0.07, 10.328], [-4.686, -2.859, 10.631], [-2.913, -9.065, 10.623], [-5.893, -9.189, 10.855], [-1.713, -3.03, 10.78], [-2.208, -1.493, 11.846], [-2.481, -4.377, 11.996], [-3.002, -7.808, 11.982], [-4.871, -1.812, 12.228], [-5.51, -7.856, 12.242], [-5.188, -10.607, 12.301], [-1.057, -6.258, 12.734], [-5.324, -4.741, 12.79], [-0.473, -0.198, 12.732], [-2.116, -10.801, 13.472], [-3.793, -3.274, 13.832], [-3.924, -9.26, 13.86], [-2.01, -7.767, 14.23], [-1.951, -1.506, 14.244], [-2.014, -4.952, 14.399], [-5.797, -6.472, 14.832], [-6.022, -9.477, 14.825], [-5.964, -3.058, 14.817], [-5.818, -0.107, 14.881], [-3.734, -10.939, 15.739], [-3.994, -4.601, 15.928], [-3.933, -7.971, 15.959], [-3.861, -1.745, 15.86], [-2.01, -9.368, 15.92], [-1.973, -3.212, 15.952], [-5.02, -6.294, 17.131], [-4.997, -0.148, 17.114], [-0.792, -7.788, 17.106], [-0.737, -1.674, 17.156], [-0.807, -10.979, 17.04], [-0.761, -4.802, 17.093], [-2.915, -6.286, 18.102], [-2.908, -0.155, 18.072], [-2.9, -9.4, 18.082], [-2.904, -3.171, 18.1], [-5.071, -7.786, 19.081], [-5.008, -1.588, 19.112], [-5.085, -10.889, 18.998], [-5.036, -4.769, 19.066], [-0.802, -6.276, 19.056], [-0.817, -0.161, 19.032], [-3.85, -9.368, 20.22], [-3.813, -3.193, 20.249], [-1.824, -7.974, 20.263], [-2.102, -1.604, 20.43], [-1.953, -10.828, 20.301], [-1.882, -4.593, 20.24]]}, "structure_relaxed_in_r2scan": {"lattice_angstrom": [[-6.077, 0.0, 0.0], [0.0, -12.256, 0.0], [-2.727, 2.371, 36.144]], "species": ["Ga", "Ga", "Ga", "Ga", "Ga", "Ga", "Ga", "Co", "Co", "Ga", "Ga", "Co", "Co", "Ga", "Ga", "Ga", "Ga", "Ga", "Ga", "O", "O", "O", "O", "Ga", "Ga", "Ga", "Ga", "O", "O", "O", "O", "Ga", "Ga", "Ga", "Ga", "O", "O", "O", "O", "O", "O", "O", "O", "Ga", "Ga", "Ga", "Ga", "O", "O", "O", "O", "Ga", "Ga", "Ga", "Ga", "O", "O", "O", "O", "O", "O", "O", "O", "Ga", "Ga", "Ga", "Ga", "O", "O", "O", "O", "Ga", "Ga", "Ga", "Ga", "O", "O", "O", "O", "O", "O", "O", "O", "Ga", "Ga", "Ga", "Ga", "O", "O", "O", "O", "Ga", "Ga", "Ga", "Ga", "O", "O", "O", "O", "O", "O", "O", "O", "Ga", "Ga", "Ga", "Ga", "O", "O", "O", "O", "Ga", "Ga", "Ga", "Ga", "O", "O", "O", "O", "O", "O", "O", "O", "Ga", "Ga", "Ga", "Ga", "O", "O", "O", "O", "Ga", "Ga", "Ga", "Ga", "O", "O", "O", "O", "O", "O", "O", "O", "Ga", "Ga", "Ga", "Ga", "O", "O", "O", "O", "Ga", "Ga", "Ga", "Ga", "O", "O", "O", "O", "O", "O", "O", "O", "Ga", "Ga", "Ga", "Ga", "O", "O", "O", "O", "Ga", "Ga", "Ga", "Ga", "O", "O", "O", "O", "Ga", "Ga", "Ga", "Ga", "Ga", "Ga", "Co", "Ga", "Co", "Ga", "Co", "Co", "Ga", "Ga", "Ga", "Ga", "Ga", "Ga", "Ga", "Ga", "Ga", "Ga", "Ga", "Co", "Co", "Co", "Co", "Ga", "Ga", "Ga", "Ga", "Ga", "Ga", "Ga", "Ga", "Ga", "Ga", "Ga", "Ga", "Co", "Co", "Co", "Co", "Ga", "Ga", "Ga", "Ga"], "cartesian_positions_angstrom": [[-3.271, -2.736, -15.002], [-3.038, -12.388, -14.356], [-3.13, -5.474, -14.849], [-3.192, -8.476, -14.895], [-1.178, -10.188, -14.317], [-0.846, -1.495, -14.306], [-1.03, -7.149, -14.164], [-5.23, -5.688, -13.866], [-5.325, -11.655, -13.802], [-1.032, -4.161, -13.389], [-3.843, -10.144, -12.869], [-2.68, -2.332, -12.83], [-2.009, -8.699, -12.762], [-4.231, -3.984, -12.698], [-3.543, -6.95, -12.29], [-4.434, -0.925, -12.159], [0.022, -7.254, -11.965], [-0.562, -10.584, -11.957], [-0.924, -1.267, -11.83], [-1.36, -11.968, -10.752], [-3.156, -5.976, -10.7], [-0.096, -5.979, -10.609], [-4.478, -12.13, -10.58], [-2.931, -2.727, -10.397], [-1.732, -8.755, -10.347], [-4.652, -8.767, -10.256], [-6.055, -2.742, -10.133], [-0.073, -9.928, -10.082], [-4.518, -3.739, -9.993], [-3.164, -9.852, -9.835], [-1.501, -3.767, -9.786], [-1.61, -5.654, -9.527], [-4.627, -5.63, -9.486], [-2.993, -11.757, -9.466], [-5.986, -11.791, -9.365], [-2.954, -1.427, -8.888], [-1.582, -7.576, -8.862], [-4.604, -7.564, -8.803], [-6.043, -1.428, -8.746], [-1.499, -11.605, -8.124], [-3.069, -5.506, -8.114], [-0.008, -5.498, -8.081], [-4.533, -11.62, -8.05], [-3.059, -7.407, -7.443], [-0.017, -7.389, -7.44], [-1.513, -1.305, -7.432], [-4.536, -1.288, -7.406], [-0.003, -9.319, -7.167], [-4.55, -3.192, -7.121], [-3.036, -9.303, -7.075], [-1.514, -3.188, -7.052], [-3.032, -4.179, -6.806], [-1.519, -10.279, -6.797], [0.006, -4.174, -6.784], [-4.557, -10.263, -6.774], [-4.569, -7.063, -6.26], [-3.026, -0.923, -6.268], [-1.53, -7.062, -6.272], [0.003, -0.912, -6.25], [-4.56, -10.757, -5.017], [-3.04, -4.637, -5.027], [-1.517, -10.757, -5.029], [0.004, -4.639, -5.015], [-4.557, -7.505, -4.484], [-3.038, -1.377, -4.484], [-1.519, -7.505, -4.484], [0.0, -1.377, -4.484], [-4.557, -2.371, -4.196], [-3.038, -8.498, -4.196], [-1.519, -2.371, -4.196], [0.0, -8.498, -4.196], [-4.557, -4.28, -3.866], [-3.038, -10.408, -3.866], [-1.519, -4.28, -3.866], [0.0, -10.408, -3.866], [-4.557, -6.171, -3.178], [-3.038, -0.043, -3.178], [-1.519, -6.171, -3.178], [0.0, -0.043, -3.178], [-4.557, -10.242, -2.462], [-3.038, -4.115, -2.462], [-1.519, -10.242, -2.462], [0.0, -4.115, -2.462], [-4.557, -12.133, -1.775], [-3.038, -6.005, -1.775], [-1.519, -12.133, -1.775], [0.0, -6.005, -1.775], [-4.557, -1.787, -1.445], [-3.038, -7.915, -1.445], [-1.519, -1.787, -1.445], [0.0, -7.915, -1.445], [-4.557, -8.908, -1.156], [-3.038, -2.78, -1.156], [-1.519, -8.908, -1.156], [0.0, -2.78, -1.156], [-4.557, -5.652, -0.616], [-3.038, -11.78, -0.616], [-1.519, -5.652, -0.616], [0.0, -11.78, -0.616], [-4.557, -9.376, 0.616], [-3.038, -3.248, 0.616], [-1.519, -9.376, 0.616], [0.0, -3.248, 0.616], [-4.557, -6.119, 1.156], [-3.038, -12.247, 1.156], [-1.519, -6.119, 1.156], [0.0, -12.247, 1.156], [-4.557, -0.985, 1.445], [-3.038, -7.113, 1.445], [-1.519, -0.985, 1.445], [0.0, -7.113, 1.445], [-4.557, -2.894, 1.775], [-3.038, -9.022, 1.775], [-1.519, -2.894, 1.775], [0.0, -9.022, 1.775], [-4.557, -4.785, 2.462], [-3.038, -10.913, 2.462], [-1.519, -4.785, 2.462], [0.0, -10.913, 2.462], [-4.557, -8.857, 3.178], [-3.038, -2.729, 3.178], [-1.519, -8.857, 3.178], [0.0, -2.729, 3.178], [-4.557, -10.747, 3.866], [-3.038, -4.619, 3.866], [-1.519, -10.747, 3.866], [0.0, -4.619, 3.866], [-4.557, -0.401, 4.196], [-3.038, -6.529, 4.196], [-1.519, -0.401, 4.196], [0.0, -6.529, 4.196], [-4.557, -7.522, 4.484], [-3.038, -1.394, 4.484], [-1.519, -7.522, 4.484], [0.0, -1.394, 4.484], [-4.555, -4.269, 5.017], [-3.042, -10.387, 5.014], [-1.522, -4.27, 5.029], [0.001, -10.389, 5.026], [-4.548, -7.961, 6.26], [-3.043, -1.858, 6.251], [-1.511, -7.963, 6.273], [-0.015, -1.847, 6.269], [-4.56, -4.761, 6.774], [-3.046, -10.849, 6.785], [-1.521, -4.745, 6.798], [-0.008, -10.845, 6.806], [-1.527, -11.836, 7.052], [-0.004, -5.721, 7.077], [-4.567, -11.832, 7.119], [-3.038, -5.705, 7.168], [-4.58, -1.48, 7.405], [-1.527, -1.463, 7.433], [-3.023, -7.635, 7.44], [-6.058, -7.617, 7.443], [-4.585, -3.403, 8.052], [-3.034, -9.526, 8.082], [-6.05, -9.518, 8.114], [-1.543, -3.419, 8.125], [-3.075, -1.339, 8.745], [-4.514, -7.459, 8.802], [-1.46, -7.446, 8.862], [-0.088, -1.341, 8.888], [-3.133, -3.231, 9.366], [-0.048, -3.266, 9.466], [-4.493, -9.392, 9.487], [-1.432, -9.368, 9.527], [-1.542, -11.255, 9.785], [-5.955, -5.171, 9.836], [-4.602, -11.283, 9.988], [-2.97, -5.093, 10.083], [-3.065, -0.023, 10.131], [-4.467, -6.256, 10.255], [-1.312, -6.266, 10.348], [-0.111, -0.038, 10.396], [-4.641, -2.891, 10.58], [-2.947, -9.046, 10.61], [-5.964, -9.047, 10.701], [-1.684, -3.052, 10.753], [-2.121, -1.495, 11.827], [-2.481, -4.436, 11.958], [-3.067, -7.768, 11.964], [-4.689, -1.839, 12.16], [-5.58, -8.068, 12.288], [-4.895, -11.032, 12.708], [-1.036, -6.319, 12.764], [-5.282, -4.873, 12.868], [-0.367, -0.432, 12.83], [-2.018, -10.854, 13.396], [-3.801, -3.362, 13.804], [-3.898, -9.324, 13.87], [-2.025, -7.858, 14.17], [-2.205, -1.268, 14.302], [-1.876, -4.835, 14.322], [-5.927, -6.541, 14.894], [-6.0, -9.537, 14.85], [-6.089, -2.633, 14.36], [-5.859, -0.027, 15.004], [-3.512, -11.204, 15.637], [-4.003, -4.65, 15.829], [-3.976, -8.059, 15.958], [-4.005, -1.908, 15.92], [-2.024, -9.392, 15.9], [-2.016, -3.195, 15.892], [-5.0, -6.296, 17.091], [-4.983, -0.177, 17.156], [-0.755, -7.899, 17.167], [-0.664, -1.794, 17.128], [-0.774, -10.939, 17.091], [-0.749, -4.785, 17.035], [-2.892, -6.319, 18.077], [-2.891, -0.191, 18.074], [-2.984, -9.482, 18.038], [-2.797, -3.159, 18.108], [-5.034, -7.86, 19.11], [-5.007, -1.704, 19.053], [-5.119, -10.846, 19.018], [-5.031, -4.737, 18.978], [-0.783, -6.346, 19.059], [-0.797, -0.21, 18.989], [-3.762, -9.449, 20.253], [-3.755, -3.249, 20.246], [-1.778, -7.992, 20.32], [-2.272, -1.433, 20.51], [-1.771, -10.732, 20.224], [-1.804, -4.582, 20.192]]}}], "notes_on_the_results": {"notes": ["at electron barriers under 0.31 eV the Fermi level is inside r²SCAN's own conduction band, whose electrons may hold the barrier up", "the search could add or remove atoms at the chemical potentials given, as if from a reservoir, and the interface energy includes what that gained; had the two crystals been their only source, with pure elements left over, the same cells would give 1.09 J/m², or less if those elements reacted in turn", "the valence edge is the highest level on the k-mesh, without spin–orbit coupling, so the gap and the hole barrier may be a little over this method's converged values"]}, "run_times": ["structure search with the learned potential PET-MAD, 3 runs (226 to 251 atoms): 1,240 to 1,450 s each on 16 vCPUs (AMD EPYC).", "r²SCAN relaxation, 3 runs (226 to 251 atoms): 745 to 1,608 s each on 16 vCPUs (AMD EPYC, Intel Xeon).", "r²SCAN single point (251 atoms): 379 s on 60 vCPUs (Intel Xeon).", "r²SCAN single point, 2 runs (226 to 236 atoms): 179 to 553 s each on 16 vCPUs (AMD EPYC, Intel Xeon)."]}